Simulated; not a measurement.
{"formula": "Li6NiF8", "space_group": "Fm-3m", "property": "band gap", "method": {"name": "HSE06, without phonons or spin–orbit coupling", "program": "dft", "known_error": "In our tests on 44 magnetic insulators of 3d metals, HSE06 missed the measured gap, mostly an edge of absorption, by 0.7 eV on average, and was usually too wide."}, "notes": ["Whether the gap is direct is judged in the zone of the magnetic cell, which is twice as large as the crystal's primitive cell and folds its bands.", "Excitations within a partly filled d shell can absorb light far below this gap.", "The remaining notes are on the crystal's structure and ground state.", "r²SCAN+U can choose the wrong magnetic order, or give one to a crystal that really has none."], "structure": {"cell": {"a": 8.132}, "sites": [["Li", "24d", 0, 0.25, 0.25], ["Ni", "4a", 0, 0, 0], ["F", "8c", 0.25, 0.25, 0.25], ["F", "24e", 0.2423, 0, 0]], "relaxed_in": "r²SCAN+U (U = 2.4 eV on Ni)", "starting_structure": "a calculated one from the Alexandria database"}, "values": {"band_gap_eV": 6.71, "gap_type": "direct", "least_direct_gap_eV": 6.71, "sizes_of_the_largest_moments_within_atomic_spheres_μB": {"Ni": 1.73}}, "ground_state": {"method": "r²SCAN+U", "program": "dft", "energy_above_hull_meV_per_atom": 30, "band_gap_eV": 5.35, "magnetic_order": "antiferromagnetic"}, "run_times": {"this_property": ["HSE06 single point (30 atoms, 32 k-points, spin-polarised): 19 s on 16 vCPUs (AMD EPYC)."]}}